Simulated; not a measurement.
{"formula": "BaIn2O4", "space_group": "Pnma", "property": "relaxed structure and formation energy", "method": {"name": "r²SCAN", "program": "dft", "known_error": "On oxides and halides in our tests, it missed measured formation enthalpies by 0.07 eV per atom and volumes by 1% on average. Its competing phases and elements may have used any of our builds. Put on one zero, their energies agreed within 0.13 meV per atom in nine of ten, but about one magnetic run in fifty ended in another state."}, "notes": ["A learned potential took the relaxation's first steps, and DFT finished it. No distortion of lower symmetry was looked for, except any that an order of spins or orbitals brings, so the crystal may be unstable against one.", "The hull is built from a list of measured and predicted phases of these elements, in the same method. Most of those were relaxed by a learned potential and then loosely by DFT, which in a few left the potential's cell as it was.", "A label such as In1 counts that element's sites, in the structure's order.", "The formation energy is relative to bcc Ba, tetragonal In and O₂ molecules.", "The gap in r²SCAN is typically 20 to 30% too narrow, by our tests."], "values": {"formation_energy_eV_per_atom": -2.169, "energy_above_hull_meV_per_atom": 0, "cohesive_energy_eV_per_atom": 4.77, "band_gap_eV": 2.5, "gap_is_direct": false, "least_direct_gap_eV": 2.57, "density_g_per_cm3": 7.2, "volume_Å3_per_atom": 14.2, "magnetic_order": "none", "dimensions_of_bonding": 3, "is_polar": false, "nearest_neighbours_Å": {"In–O": 2.16, "Ba–O": 2.66}, "neighbours": {"Ba": "8 O at 2.66 to 2.87 Å [1 more O at 3.61 Å]", "In1 and In2": "6 O at 2.16 to 2.24 Å [InO₆ octahedron, angles 80 to 103°]", "O1, O2, O3 and O4": "3 In at 2.16 to 2.24 Å and 2 Ba at 2.66 to 2.87 Å"}, "shortest_distances_of_other_pairs_Å": {"Ba–Ba": 3.33, "Ba–In": 3.33, "In–In": 3.33}, "lowest_mixture_of_other_formulas": [{"formula": "Ba2In2O5", "space_group": "Ima2", "share_of_atoms": 0.643, "formation_energy_eV_per_atom": -2.317, "structure_is_from": "the Materials Project"}, {"formula": "In2O3", "space_group": "Ia-3", "share_of_atoms": 0.357, "formation_energy_eV_per_atom": -1.851, "structure_is_from": "the Materials Project"}], "energy_above_that_mixture_meV_per_atom": -18}, "measured": ["Measured on BaIn2O4 (monoclinic, P21/c): band gap 2.8 eV (powder, diffuse reflectance).", "Measured on BaIn2O4 (P21/c): volume 14.68 Å³/atom (diffraction)."], "structure": {"cell": {"a": 10.158, "b": 3.328, "c": 11.761}, "sites": [["Ba", "4c", 0.2451, 0.25, 0.1514], ["In", "4c", 0.0701, 0.25, 0.3906], ["In", "4c", 0.0793, 0.25, 0.8937], ["O", "4c", 0.0716, 0.25, 0.5744], ["O", "4c", 0.2934, 0.25, 0.8471], ["O", "4c", 0.3857, 0.25, 0.5153], ["O", "4c", 0.4786, 0.25, 0.2825]], "relaxed_in": "r²SCAN", "before_relaxation": {"source": "a calculated one from the Alexandria database", "space_group": "Pnma", "cell": {"a": 10.291, "b": 3.381, "c": 11.905}, "sites": [["Ba", "4c", 0.2448, 0.25, 0.1516], ["In", "4c", 0.0698, 0.25, 0.3907], ["In", "4c", 0.0793, 0.25, 0.894], ["O", "4c", 0.0722, 0.25, 0.5743], ["O", "4c", 0.294, 0.25, 0.8456], ["O", "4c", 0.3853, 0.25, 0.5158], ["O", "4c", 0.4776, 0.25, 0.2827]]}}, "notes_on_the_results": {"notes": ["Through its 8 O, Ba shares faces with 2 Ba and 2 In, edges with 5 In, and corners with 2 Ba and 8 In. Through its 6 O, In1 shares faces with 2 Ba, edges with 4 In, and corners with 6 Ba and 4 In (In–O–In 123 to 131°). Through its 6 O, In2 shares edges with 5 Ba and 4 In, and corners with 2 Ba and 4 In (In–O–In 123 to 131°).", "Another structure of this formula, one from OQMD in space group P2_1/m, lies 1 meV per atom below the crystal, which counts as a tie, and its volume is about 11% larger.", "Another structure of this formula, one from the Materials Project in space group P2_1/c, lies 19 meV per atom above the crystal.", "The relaxed crystal is itself among the listed phases, one built by analogy with a form of SrIn₂O₄.", "No moments survive from a start with parallel spins.", "The band gap is indirect, from a point near k = (0.29, 0.46, 0.06) to Γ. The least direct gap lies at Γ. Here k is in the reciprocal axes of the conventional cell."]}, "run_times": {"relaxation_and_ground_state": ["The learned potential PET-MAD, first guess at the structure, which DFT may not use (28 atoms): 10 s on 4 vCPUs (Intel Xeon).", "r²SCAN single point (28 atoms, 24 k-points, spin-polarised): 35 s on 4 vCPUs (AMD EPYC).", "r²SCAN single point (28 atoms, 108 k-points): 17 s on 16 vCPUs (AMD EPYC).", "r²SCAN relaxation (28 atoms, 24 k-points, 5 steps): 12 s on 16 vCPUs (AMD EPYC).", "r²SCAN single point with band energies, 2 runs (28 atoms, 24 k-points): 16 s (bands at 64 k-points) and 16 s (bands at 33 k-points) on 16 vCPUs (AMD EPYC).", "r²SCAN single point with band energies (28 atoms, 24 k-points, bands at 10 k-points): 20 s on 4 vCPUs (AMD EPYC).", "Together these used 21 vCPU-minutes."]}}